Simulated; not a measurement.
{"property": "hyperfine couplings of a paramagnetic defect, as ESR and ENDOR would see them", "host": "α-Al₂O₃", "formula": "Al2O3", "defect": "Mg on a site of Al next to N on a site of O", "symbol": "Mg_Al–N_O", "charge": 1, "spin_S": "1/2", "method": "Every coupling is calculated by DFT, and not measured, in the plane-wave PAW program VASP 6.6.1 (a patched build), with the tensors as in Szász, Hornos, Marsman and Gali (Phys. Rev. B 88, 075202). Each is under its method's name: the screened hybrid HSE06; DD-PBE0, an unscreened hybrid with a share of 1/ε∞ = 0.322 of exact exchange (with ε∞ from r²SCAN in our DFT code); the meta-GGA r²SCAN; or the GGA PBEsol. With less exact exchange a trapped carrier tends to spread further. The cell has 190 sites, on r²SCAN's lattice from our DFT code, with the Γ point alone, a cutoff of 405 eV and the PAW files Al_GW, Mg_pv, N and O. The starting structure and the spin came from an earlier search over sites, shapes and spins, in r²SCAN and HSE06 in our DFT code. HSE06 relaxed it at that spin, aiming at forces under 0.05 eV/Å. Each method was then made self-consistent at that one structure and spin, from HSE06's orbitals. The contact term includes VASP's perturbative term for the core's polarisation at N and O, which VASP finds with a GGA's potential in every method. It leaves out the frozen core's polarisation at Al and Mg. The calculation is scalar-relativistic, with no spin–orbit coupling, and so has no g shift and no orbital term. It has no vibrations either. Nuclear spins, moments and abundances are from EasySpin's table, after Stone (IAEA INDC(NDS)-0658 and 0650).", "lab_check": "For nuclei other than transition-metal guests' own, the method passed its check against 73 measured couplings of 45 centres: HSE06's median error in a coupling's size was 7%, with 65 within 30%. DD-PBE0's was 7%, r²SCAN's 10% and PBEsol's 19%. HSE06's median error in 16 measured quadrupole couplings' sizes was 8%, and 58 of 71 centres had the point group of their source's model. Signs weren't checked, and many of the measured values were read from abstracts or from others' tables. Another 8 measured centres have no finished calculation.", "known_error": "In tests in HSE06 on a few centres, the largest coupling of the atom with the most spin changed by up to 7% in a cell twice as large (5 centres, in SiC, AlN, Si₃N₄ and HfO₂), by up to 3% with a higher cutoff and finer grids (9 centres), and by under 1% when relaxed further (10). In the first two of those tests, weaker couplings changed by up to 11% and 6%. All of those were at the Γ point. For five more centres in smaller cells of InGaZnO₄, In₂O₃ and ZnO, three of them at a mean-value point, the higher cutoff and finer grids changed none by over 4%. In narrower gaps the spin reaches further, and the errors are larger: for Se⁺ in Si, in PBEsol, 512 sites on a mesh changed the nearest Si's coupling by about 20%, and a weaker one by over a factor of two. Each PAW file was tested on a few small radicals or free ions, against all-electron X2C in PySCF in the same functional, with the coupling's operator by our own code. Each isotope below has VASP's error in a for the worst test with s-like spin, and for the worst with pure p or d spin, whose a comes from polarisation alone, where there was such a test. Those errors are percentages of the all-electron HSE06 value, and a positive one lies on the side away from zero. With p or d spin, much of r²SCAN's and PBEsol's difference from HSE06 in a is this error in the core's treatment, so b and the atoms' spins compare the functionals more fairly. The field gradients weren't tested in that way. Quadrupole couplings of B, Zn, Ga, Ge and In may be somewhat off. Searching 61 defects again, with three times the random moves, found a lower state at 7 of their 183 stable charges (4%).", "definitions": "Couplings are for H = S·A·I, with the state's whole spin S, and include the sign of the isotope's magnetic moment. The isotropic part a is the contact term. The axial part b is half of the dipolar principal value of largest size, so an axial tensor has a + 2b along its axis and a − b across it. At g = 2, 28.0 MHz splits a line by 1 mT. Vzz is the electric field gradient's principal value of largest size, and η is |Vxx − Vyy|/|Vzz|. In the methods other than HSE06, b and Vzz are from the principal values whose axes lie nearest to HSE06's. An atom's spin is the net spin, in electrons, of all the space that is nearer to it than to any other atom, so a vacancy's is shared among its neighbours. The parts by angular momentum are those within its PAW sphere, which misses much of a diffuse orbital and can take in some of a neighbour's. Places are in Å from the defect's middle. They and the axes are in the Cartesian frame of the primitive cell below. A small v is a vacancy.", "notes": ["The quadrupole coupling of Al may be somewhat too small, through its PAW file."], "structure_in_HSE06": {"in_words": "One N lies 0.66 Å from a 4-fold site of O, with 1 O at 1.42 Å, 2 Al at 1.93 to 2.06 Å and 1 Mg at 2.15 Å. One Mg lies on a 6-fold site of Al, with 5 O at 1.85 to 2.22 Å and 1 N at 2.15 Å. Those two atoms are 2.15 Å apart. Of the host's other atoms, these have drawn apart: O–Al from 1.97 to 2.90 Å.", "atoms_as_element_x_y_z_spin": ["N -0.91 -0.30 0.49 0.74", "Mg 0.91 0.30 -0.49 0.01", "O -0.45 -1.09 -0.60 0.09", "O 2.60 0.24 -1.25 0.00", "O -0.26 1.60 -1.29 0.00", "Al -1.68 -1.41 1.88 0.00", "O 1.51 1.37 1.04 0.01", "Al -1.67 1.55 -0.02 0.00", "O 1.50 -1.18 1.06 0.03", "O -2.47 0.28 -1.29 0.04", "O -3.30 -1.19 0.97 0.04"]}, "spin_on_all_atoms_by_element": {"HSE06": {"Al": 0.02, "Mg": 0.01, "N": 0.74, "O": 0.23}, "DD-PBE0": {"Al": 0.01, "Mg": 0.01, "N": 0.76, "O": 0.21}, "r²SCAN": {"Al": 0.01, "Mg": 0.01, "N": 0.72, "O": 0.26}, "PBEsol": {"Al": 0.02, "Mg": 0.01, "N": 0.65, "O": 0.32}}, "isotopes": {"¹⁴N": {"I": "1", "γ/2π_MHz/T": 3.078, "Q_barn": 0.02044, "natural_abundance_percent": 99.632, "tests_on_radicals": {"with s-like spin": {"all_electron_a_in_HSE06_MHz": 127, "VASP's_error_percent": {"HSE06": 2, "r²SCAN": 13, "PBEsol": 5}}, "with pure p spin": {"all_electron_a_in_HSE06_MHz": 26.2, "VASP's_error_percent": {"HSE06": 6, "r²SCAN": 67, "PBEsol": 22}}, "VASP's_error_in_b_in_HSE06_percent": 3}}, "²⁵Mg": {"I": "5/2", "γ/2π_MHz/T": -2.608, "Q_barn": 0.199, "natural_abundance_percent": 10.0, "tests_on_radicals": {"with s-like spin": {"all_electron_a_in_HSE06_MHz": -177, "VASP's_error_percent": {"HSE06": 0, "r²SCAN": -6, "PBEsol": 0}}, "VASP's_error_in_b_in_HSE06_percent": 1}}, "¹⁷O": {"I": "5/2", "γ/2π_MHz/T": -5.774, "Q_barn": -0.0256, "natural_abundance_percent": 0.038, "tests_on_radicals": {"with s-like spin": {"all_electron_a_in_HSE06_MHz": -275, "VASP's_error_percent": {"HSE06": 3, "r²SCAN": 15, "PBEsol": 6}}, "with pure p spin": {"all_electron_a_in_HSE06_MHz": -58.8, "VASP's_error_percent": {"HSE06": 5, "r²SCAN": 69, "PBEsol": 19}}, "VASP's_error_in_b_in_HSE06_percent": 2}}, "²⁷Al": {"I": "5/2", "γ/2π_MHz/T": 11.103, "Q_barn": 0.1466, "natural_abundance_percent": 100.0, "tests_on_radicals": {"with s-like spin": {"all_electron_a_in_HSE06_MHz": 640, "VASP's_error_percent": {"HSE06": -1, "r²SCAN": -5, "PBEsol": 0}}, "with pure p spin": {"all_electron_a_in_HSE06_MHz": -118, "VASP's_error_percent": {"HSE06": 4, "r²SCAN": 11, "PBEsol": -4}}, "VASP's_error_in_b_in_HSE06_percent": 0}}}, "about_the_shells": "No symmetry was imposed on the runs. The approximate point group has those of the crystal's operations that keep the nearby atoms within 0.07 Å (0.2 Å in a flexible network, if its bonds match), and the main spins and their couplings within 15%, in HSE06 or on a mesh if one was run. Spins and tensors are averaged over it, since the supercell and its k-point often have less symmetry than the defect. Where they split like nuclei by more than that, the group found is too low. A shell is the nuclei of one element that lie about as far from the defect's middle and whose principal values match within about 5% of the largest, by symmetry or by chance. Its values are their mean, and its place, neighbours and axis are those of one of them. Only the defect's own atoms, those with the most spin and the most strongly coupled are given, and none that lies nearly as close to the defect's image in the next cell. The values are for one frozen structure, whose spin can be gathered on fewer atoms than ESR finds. A real centre that hops or tunnels between like distortions shows their average, and one on another of the host's sites may differ.", "approximate_point_group": "C1", "shells": [{"nucleus": "¹⁴N", "count": 1, "role": "the defect's own and the one with the most spin in HSE06", "place_Å": "-0.91 -0.30 0.49", "neighbours": "1 O at 1.42 Å, 2 Al at 1.93 to 2.06 Å and 1 Mg at 2.15 Å", "spin_on_each_atom": {"HSE06": 0.74, "DD-PBE0": 0.76, "r²SCAN": 0.718, "PBEsol": 0.646}, "spin_in_its_sphere_in_HSE06": {"s": 0.021, "p": 0.513}, "isotropic_a_MHz": {"HSE06": 31.3, "DD-PBE0": 34.2, "r²SCAN": 54.5, "PBEsol": 21.0}, "core's_part_of_a_in_HSE06_MHz": -39.2, "axial_b_MHz": {"HSE06": 39.6, "DD-PBE0": 40.5, "r²SCAN": 39.5, "PBEsol": 34.3}, "principal_values_in_HSE06_MHz": [111, -8.8, -7.74], "axis_of_b_in_HSE06": "0.95 0.07 0.31", "quadrupole_coupling_eQVzz/h_MHz": {"HSE06": -7.55, "DD-PBE0": -7.67, "r²SCAN": -7.55, "PBEsol": -6.93}, "η_in_HSE06": 0.52}, {"nucleus": "²⁵Mg", "count": 1, "role": "the defect's own", "place_Å": "0.91 0.30 -0.49", "from_the_nearest_atom_with_the_most_spin_Å": 2.15, "neighbours": "5 O at 1.85 to 2.22 Å and 1 N at 2.15 Å", "spin_on_each_atom": {"HSE06": 0.01, "DD-PBE0": 0.01, "r²SCAN": 0.01, "PBEsol": 0.012}, "spin_in_its_sphere_in_HSE06": {"s": -0.001, "d": 0.003}, "isotropic_a_MHz": {"HSE06": 2.64, "DD-PBE0": 2.78, "r²SCAN": 2.31, "PBEsol": 1.49}, "axial_b_MHz": {"HSE06": -0.48, "DD-PBE0": -0.5, "r²SCAN": -0.44, "PBEsol": -0.39}, "principal_values_in_HSE06_MHz": [3.25, 2.98, 1.67], "axis_of_b_in_HSE06": "-0.69 0.09 0.72", "quadrupole_coupling_eQVzz/h_MHz": {"HSE06": -10.4, "DD-PBE0": -10.3, "r²SCAN": -10.5, "PBEsol": -9.85}, "η_in_HSE06": 0.14}, {"nucleus": "¹⁷O", "count": 1, "place_Å": "-0.45 -1.09 -0.60", "from_the_nearest_atom_with_the_most_spin_Å": 1.42, "neighbours": "1 N at 1.42 Å, 1 Mg at 1.95 Å and 2 Al at 1.97 to 2.15 Å", "spin_on_each_atom": {"HSE06": 0.091, "DD-PBE0": 0.086, "r²SCAN": 0.093, "PBEsol": 0.104}, "spin_in_its_sphere_in_HSE06": {"s": 0.001, "p": 0.067}, "isotropic_a_MHz": {"HSE06": -9.83, "DD-PBE0": -11.1, "r²SCAN": -18.1, "PBEsol": -3.93}, "core's_part_of_a_in_HSE06_MHz": 12.5, "axial_b_MHz": {"HSE06": -18.9, "DD-PBE0": -18.5, "r²SCAN": -18.1, "PBEsol": -19.5}, "principal_values_in_HSE06_MHz": [-47.6, 10.9, 7.13], "axis_of_b_in_HSE06": "0.93 0.26 0.27", "quadrupole_coupling_eQVzz/h_MHz": {"HSE06": -13.5, "DD-PBE0": -13.7, "r²SCAN": -13.5, "PBEsol": -12.6}, "η_in_HSE06": 0.48}, {"nucleus": "¹⁷O", "count": 1, "place_Å": "-3.30 -1.19 0.97", "from_the_nearest_atom_with_the_most_spin_Å": 2.59, "neighbours": "4 Al at 1.84 to 2.01 Å", "spin_on_each_atom": {"HSE06": 0.037, "DD-PBE0": 0.034, "r²SCAN": 0.044, "PBEsol": 0.055}, "spin_in_its_sphere_in_HSE06": {"s": 0.002, "p": 0.032}, "isotropic_a_MHz": {"HSE06": -11.8, "DD-PBE0": -12.2, "r²SCAN": -13.6, "PBEsol": -9.77}, "core's_part_of_a_in_HSE06_MHz": 5.37, "axial_b_MHz": {"HSE06": -6.91, "DD-PBE0": -6.4, "r²SCAN": -8.01, "PBEsol": -9.35}, "principal_values_in_HSE06_MHz": [-25.6, -4.91, -4.84], "axis_of_b_in_HSE06": "0.91 0.29 -0.29", "quadrupole_coupling_eQVzz/h_MHz": {"HSE06": 2.26, "DD-PBE0": 2.31, "r²SCAN": 2.06, "PBEsol": 1.84}, "η_in_HSE06": 0.33}, {"nucleus": "²⁷Al", "count": 1, "place_Å": "-1.68 -1.41 1.88", "from_the_nearest_atom_with_the_most_spin_Å": 1.93, "neighbours": "5 O at 1.85 to 1.97 Å and 1 N at 1.93 Å", "spin_on_each_atom": {"HSE06": -0.003, "DD-PBE0": -0.004, "r²SCAN": -0.005, "PBEsol": -0.002}, "spin_in_its_sphere_in_HSE06": {"s": -0.003, "p": -0.004}, "isotropic_a_MHz": {"HSE06": -23.3, "DD-PBE0": -24.4, "r²SCAN": -24.5, "PBEsol": -20.1}, "axial_b_MHz": {"HSE06": 0.99, "DD-PBE0": 0.97, "r²SCAN": 0.78, "PBEsol": 0.98}, "principal_values_in_HSE06_MHz": [-24.6, -24.1, -21.4], "axis_of_b_in_HSE06": "-0.23 -0.48 0.85", "quadrupole_coupling_eQVzz/h_MHz": {"HSE06": -5.22, "DD-PBE0": -5.19, "r²SCAN": -5.2, "PBEsol": -5.5}, "η_in_HSE06": 0.78}, {"nucleus": "²⁷Al", "count": 1, "place_Å": "-1.76 -1.22 -2.07", "from_the_nearest_atom_with_the_most_spin_Å": 2.84, "neighbours": "6 O at 1.83 to 1.98 Å", "spin_on_each_atom": {"HSE06": 0.009, "DD-PBE0": 0.008, "r²SCAN": 0.009, "PBEsol": 0.009}, "spin_in_its_sphere_in_HSE06": {"s": 0.002, "p": 0.004, "d": 0.002}, "isotropic_a_MHz": {"HSE06": 18.7, "DD-PBE0": 18.3, "r²SCAN": 19.7, "PBEsol": 20.5}, "axial_b_MHz": {"HSE06": 2.43, "DD-PBE0": 2.38, "r²SCAN": 2.41, "PBEsol": 2.48}, "principal_values_in_HSE06_MHz": [23.5, 16.6, 15.9], "axis_of_b_in_HSE06": "0.61 0.13 0.78", "quadrupole_coupling_eQVzz/h_MHz": {"HSE06": 4.94, "DD-PBE0": 4.98, "r²SCAN": 4.65, "PBEsol": 4.69}, "η_in_HSE06": 0.6}, {"nucleus": "¹⁷O", "count": 1, "place_Å": "-2.47 0.28 -1.29", "from_the_nearest_atom_with_the_most_spin_Å": 2.44, "neighbours": "4 Al at 1.83 to 2.00 Å", "spin_on_each_atom": {"HSE06": 0.041, "DD-PBE0": 0.038, "r²SCAN": 0.047, "PBEsol": 0.055}, "spin_in_its_sphere_in_HSE06": {"s": 0.001, "p": 0.035}, "isotropic_a_MHz": {"HSE06": -6.79, "DD-PBE0": -7.45, "r²SCAN": -8.76, "PBEsol": -3.84}, "core's_part_of_a_in_HSE06_MHz": 5.96, "axial_b_MHz": {"HSE06": -7.67, "DD-PBE0": -7.22, "r²SCAN": -8.81, "PBEsol": -9.44}, "principal_values_in_HSE06_MHz": [-22.1, 0.89, 0.86], "axis_of_b_in_HSE06": "0.51 -0.05 0.86", "quadrupole_coupling_eQVzz/h_MHz": {"HSE06": 2.75, "DD-PBE0": 2.8, "r²SCAN": 2.59, "PBEsol": 2.42}, "η_in_HSE06": 0.17}, {"nucleus": "²⁷Al", "count": 1, "place_Å": "-1.67 1.55 -0.02", "from_the_nearest_atom_with_the_most_spin_Å": 2.06, "neighbours": "5 O at 1.86 to 1.96 Å and 1 N at 2.06 Å", "spin_on_each_atom": {"HSE06": -0.002, "DD-PBE0": -0.002, "r²SCAN": -0.003, "PBEsol": -0.001}, "spin_in_its_sphere_in_HSE06": {"s": -0.002, "p": -0.002, "d": 0.001}, "isotropic_a_MHz": {"HSE06": -17.0, "DD-PBE0": -17.3, "r²SCAN": -18.5, "PBEsol": -15.7}, "axial_b_MHz": {"HSE06": 1.3, "DD-PBE0": 1.34, "r²SCAN": 1.04, "PBEsol": 1.05}, "principal_values_in_HSE06_MHz": [-18.5, -18.1, -14.4], "axis_of_b_in_HSE06": "-0.25 0.93 -0.26", "quadrupole_coupling_eQVzz/h_MHz": {"HSE06": 4.29, "DD-PBE0": 4.39, "r²SCAN": 3.99, "PBEsol": 3.83}, "η_in_HSE06": 0.52}], "agreement_between_methods": {"about": "Each is against HSE06. The overlap is 1 − Σ|s − s′|/Σ(|s| + |s′|) over all atoms, and is 1 where their spins are the same. The counts and the mean are over the shells above that have a principal value of 5 MHz or more in HSE06, and the mean is of the changes' sizes, in the principal value whose axis lies nearest to that of HSE06's largest.", "DD-PBE0": {"overlap_of_the_atoms'_spins": 0.98, "shells_with_the_same_sign_of_a": "7 of 7", "same_strongest_shell": true, "mean_change_in_the_largest_principal_value_percent": 2}, "r²SCAN": {"overlap_of_the_atoms'_spins": 0.97, "shells_with_the_same_sign_of_a": "7 of 7", "same_strongest_shell": true, "mean_change_in_the_largest_principal_value_percent": 12}, "PBEsol": {"overlap_of_the_atoms'_spins": 0.91, "shells_with_the_same_sign_of_a": "7 of 7", "same_strongest_shell": true, "mean_change_in_the_largest_principal_value_percent": 11}}, "host_crystal": {"space_group": "R-3c", "primitive_cell_Å": ["-4.7596 0.0000 0.0000", "2.3798 -4.1219 0.0000", "-2.3798 1.3740 4.3321"], "supercell_matrix": [[-2, -3, -1], [0, 2, -1], [3, 0, -1]], "nearest_image_Å": 12.7}, "run_times": ["a rough start in PBEsol or PBEsol+U, an HSE06 relaxation, and the couplings in HSE06 and then in the three other methods, in VASP (190 atoms): 4,136 s on 16 vCPUs (AMD EPYC)."]}